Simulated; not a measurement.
{"formula": "PbAs2O6", "space_group": "P-31m", "property": "lattice thermal conductivity", "of": {"temperature_K": 600}, "method": {"name": "the phonons' Boltzmann equation with three-phonon, four-phonon and isotope scattering, and wave-like tunnelling between branches, on forces from r²SCAN", "program": "The DFT code, phono3py 4.13 and FourPhonon 1.3, with our own scripts for the force constants", "known_error": "In our test of r²SCAN near 300 K on 44 crystals that are bonded in three dimensions, it lay typically 13% above single crystals' measured values and 50% above polycrystals', and one in ten was off by a factor of 2."}, "notes": ["The crystal is taken as perfectly ordered, and any mixing of its elements on one kind of site, as in a solid solution, would usually lower the conductivity, and greatly if their masses differ widely.", "The conductivity is a mean over directions, for the perfect lattice as it is at 0 K, whether or not that survives to this temperature.", "The force constants were fitted to the forces in 100 randomly displaced supercells, with Born charges found by perturbation theory with r²SCAN.", "The strongest bonds set the cubic forces' share, which says little of a loosely held atom.", "The carriers' medians are weighted by the heat that each mode carries, and that of the free path needn't be the product of the other two. These medians follow whichever modes still carry the heat, so more scattering can raise them.", "The carriers' speed along a direction is only its part that way, and the figures that name no direction are of the mean.", "Branches are counted from the lowest at each wavevector.", "The phonons' mesh has 1,089 wavevectors, and a listed mode's share of the heat is that of all its equivalent wavevectors together. The modes nearest Γ also stand for the longer waves that the mesh misses, so their shares, and those of the lowest frequencies, depend on the mesh.", "Tunnelling between branches is in the conductivity, and is left out of the shares of the heat and of the medians.", "Wavevectors q are in the reciprocal axes of the conventional cell.", "The vibrations are calculated without spin–orbit coupling, which can shift them with such heavy atoms.", "The remaining notes are on the crystal's structure and ground state.", "The gap in r²SCAN is typically 20 to 30% too narrow, by our tests.", "With spin–orbit coupling a gap in r²SCAN is usually too narrow, so it needn't be nearer the real one than the gap without."], "structure": {"cell": {"a": 4.889, "c": 5.528}, "sites": [["Pb", "1a", 0, 0, 0], ["As", "2d", "1/3", "2/3", 0.5], ["O", "6k", 0.3841, 0, 0.3127]], "relaxed_in": "r²SCAN", "starting_structure": "a calculated one from the Materials Project"}, "values": {"conductivity_W_per_m_K": 4.1, "conductivity_by_axis_W_per_m_K": {"a": 5.3, "b": 5.3, "c": 1.8}, "isotopically_pure_conductivity_W_per_m_K": 4.1, "conductivity_in_100_nm_grains_W_per_m_K": 3.5, "conductivity_by_axis_within_one_100_nm_grain_W_per_m_K": {"a": 4.6, "b": 4.6, "c": 1.4}, "frequency_below_which_heat_is_carried_in_100_nm_grains_cm-1": {"50%": 170, "90%": 401}, "percent_of_heat_by_the_lowest_three_branches_in_100_nm_grains": 25, "lattice_thermal_diffusivity_mm2_per_s": 1.4, "isochoric_heat_capacity_MJ_per_m3_K": 2.96, "heat_carriers": {"median_free_path_nm": 5.5, "median_speed_km_per_s": 3.0, "median_lifetime_ps": 1.3, "percent_of_heat_capacity_that_carries_half_the_heat": 4.0}, "heat_carriers_along_the_best_direction": {"median_speed_km_per_s": 2.5, "median_lifetime_ps": 1.3, "percent_of_heat_capacity_that_carries_half_the_heat": 2.6}, "heat_carriers_along_the_worst_direction": {"median_speed_km_per_s": 2.5, "median_lifetime_ps": 7.6, "percent_of_heat_capacity_that_carries_half_the_heat": 0.16}, "frequency_below_which_heat_is_carried_cm-1": {"50%": 137, "90%": 390}, "percent_of_heat_by_frequency_cm-1": {"0 to 100": 42, "100 to 200": 22, "200 to 300": 13, "300 to 400": 14, "400 to 500": 2, "500 to 600": 3, "over 600": 3}, "percent_of_heat_by_branch": {"1": 12, "2": 13, "3": 10, "4": 9, "5": 5, "6": 11, "7 to 27": 41}, "modes_that_carry_the_most_heat": [{"branch": 1, "at": "q = (1/11, 0, 1/9)", "equivalent_wavevectors": 12, "frequency_cm-1": 29, "speed_km_per_s": 3.3, "lifetime_ps": 28, "percent_of_heat": 5.2}, {"branch": 2, "at": "q = (1/11, 0, 1/9)", "equivalent_wavevectors": 12, "frequency_cm-1": 29, "speed_km_per_s": 3.0, "lifetime_ps": 33, "percent_of_heat": 4.9}, {"branch": 2, "at": "q = (1/11, 0, 0)", "equivalent_wavevectors": 6, "frequency_cm-1": 26, "speed_km_per_s": 3.4, "lifetime_ps": 36, "percent_of_heat": 3.9}, {"branch": 3, "at": "q = (1/11, 0, 0)", "equivalent_wavevectors": 6, "frequency_cm-1": 45, "speed_km_per_s": 5.5, "lifetime_ps": 13, "percent_of_heat": 3.8}, {"branch": 3, "at": "q = (0, 0, 1/9)", "equivalent_wavevectors": 2, "frequency_cm-1": 33, "speed_km_per_s": 4.8, "lifetime_ps": 22, "percent_of_heat": 1.7}, {"branch": 3, "at": "q = (1/11, 0, 1/9)", "equivalent_wavevectors": 12, "frequency_cm-1": 51, "speed_km_per_s": 4.5, "lifetime_ps": 4.6, "percent_of_heat": 1.6}, {"branch": 1, "at": "q = (1/11, 0, 0)", "equivalent_wavevectors": 6, "frequency_cm-1": 16, "speed_km_per_s": 2.1, "lifetime_ps": 20, "percent_of_heat": 0.8}, {"branch": 4, "at": "q = (1/11, 0, 4/9)", "equivalent_wavevectors": 12, "frequency_cm-1": 86, "speed_km_per_s": 3.7, "lifetime_ps": 4.7, "percent_of_heat": 0.7}], "heat_capacity_weighted_anharmonic_linewidth_percent_of_frequency": 2.9, "cubic_forces_at_classical_thermal_displacements_percent_of_harmonic": 16, "four_phonon_percent_of_heat_carrying_phonons_scattering": 12, "tunnelling_percent_of_conductivity": 10}, "ground_state": {"method": "r²SCAN", "program": "dft", "energy_above_hull_meV_per_atom": 0, "magnetic_order": "none"}, "notes_on_the_results": {"notes": ["The conductivity would be 15% higher without four-phonon scattering, and 1% lower in the relaxation-time approximation.", "Our own correction for the longest sound waves, which phono3py's mesh samples poorly, gives 7% of the conductivity.", "The grains' walls are taken to scatter every phonon. The conductivity in grains includes 0.41 W/(m K) of tunnelling, which was calculated again with the walls' scattering added to the modes' widths. The values by axis within one grain include tunnelling.", "Tunnelling isn't calculated again for the mean values without four-phonon scattering and with one isotope of each element, but is held at 0.41 W/(m K).", "By the fitted force constants, the lowest optical mode at Γ is 82 cm⁻¹, moving the atoms mostly perpendicular to c, with 54% of its kinetic energy on Pb, 27% on As and 18% on O; and the lowest mode of the waves that double the cell, at L, is 53 cm⁻¹, moving the atoms mostly perpendicular to c, with 86% of its kinetic energy on Pb. A mode can be low because its atoms are heavy, so these shares needn't show which atom is held most loosely.", "A separate calculation of its harmonic spectrum, by frozen waves, found no imaginary mode at its own wavevectors."]}, "run_times": {"this_property": ["Drawing of randomly displaced supercells: 1 s on 4 vCPUs (AMD EPYC).", "r²SCAN single point, 102 runs: from 9 s (27 atoms, 12 k-points) to 23 s (45 atoms, 2×2×2 k-mesh) on 4 vCPUs (AMD EPYC), summing to 26 min.", "r²SCAN single point, 2 runs (45 atoms, 12 k-points): 7 to 10 s each on 16 vCPUs (AMD EPYC).", "r²SCAN DFPT permittivity and Born charges with their ground state (9 atoms, 81 k-points, further k-points of its own for the field's response): 19 s on 4 vCPUs (AMD EPYC).", "phono3py and FourPhonon, phonon Boltzmann transport with three-phonon scattering and randomly sampled four-phonon processes, after a fit of force constants to given forces (9 atoms, 1,089 three-phonon q-points): 5.1 min on 16 vCPUs (AMD EPYC).", "Together these used 3.2 vCPU-hours."]}}